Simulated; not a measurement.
{"material": "amorphous SiO₂/largely crystalline HfO₂ with an oxide layer of 75% Al and 25% Ge", "family": "dipole layers between amorphous silica and largely crystalline hafnia", "design": {"dopant": "Ge", "codopant": "Al", "share": 75}, "added_cations_1e14_per_cm2": {"Al": 5.44, "Ge": 1.81}, "method": "Learned potentials made this structure. NEP89 quenched the two films, and PET-MAD relaxed them, and then, with every mass set to 25 u, melted the middle of the stack at 5000 K, held it at 3200 K for 4.5 ps, cooled it to 1400 K in 9 ps and then to 100 K, and relaxed it. r²SCAN at 500 eV (PAW, Γ point, dipole correction) then relaxed it for up to 12 steps, towards 0.12 eV/Å. Atoms tagged 0 stayed where the potentials put them, and those tagged 2 moved as one body. The undoped stacks' and crystalline oxides' values were calculated beforehand in the DFT code, with the same PAW files. A threshold shift is the vacuum step of a blank, which is the same stack with a layer of HfO₂, less this stack's.", "check_against_measurements": "This method missed its check: for six elements, differences between mean shifts were 0.32 V off, where 0.25 was allowed and predicting no change gives 0.44. That supports a large change's direction, and not its size. The other quantities are unchecked. Measured with Al alone, in other stacks: +40 mV for each 10¹⁴/cm² (Suarez-Segovia et al., IEEE Electron Device Letters), and +0.12 V for 0.56 nm of its oxide (Zheng et al., IEEE Transactions on Electron Devices, 2022). No measured shift was compared for Ge.", "limits": "There is no silicon channel, gate metal or fixed charge, and the layer was put at the interface by hand. The potentials have no explicit long-range electrostatics. PET-MAD's energies favour large dipoles more than r²SCAN's do, so it probably exaggerates differences between layers. The slab's free faces can set its gap. The melt's height is fixed by an assumed volume for each oxide, which the added thickness mostly repeats.", "note": "This is one small glass. Its step scatters from glass to glass by 0.6 to 1.2 V, depending on the layer, so only the mean of many is a prediction. A state's shares are as the DFT code divides it among the atoms, and another division would give other shares.", "zero_of_the_shifts": "The blank only adds HfO₂ to HfO₂, which should shift nothing, yet its vacuum step lies 0.26 ± 0.05 V from that of the stack with no layer, for an unknown cause. So the zero of these shifts is unsure by about that much, and those from the blank were mostly more negative than the measured ones.", "threshold_shift_of_all_cells_V": {"mean": 0.224, "standard_error": 0.083, "cells": 125, "mean_from_the_stack_with_no_layer": 0.476}, "r2SCAN": {"vacuum_step_hafnia_less_silica_eV": -2.683, "slab_gap_eV": 3.26, "highest_filled_state_shares": {"O": 0.96, "Si": 0.03, "Hf": 0.0, "Al": 0.01, "Ge": 0.0}, "lowest_empty_state_shares": {"O": 0.39, "Si": 0.0, "Hf": 0.61, "Al": 0.0, "Ge": 0.0}, "threshold_shift_V": 1.733, "largest_force_left_eV_per_angstrom": 0.089, "dopants": {"Al": {"effective_coordination_number": 4.16, "oxygen_bond_angstrom": 1.806, "share_of_its_oxygens_on_Si": 0.57, "share_of_its_oxygens_on_Hf": 0.39}, "Ge": {"effective_coordination_number": 3.83, "oxygen_bond_angstrom": 1.771, "share_of_its_oxygens_on_Si": 0.25, "share_of_its_oxygens_on_Hf": 0.5}}, "Si_O_Si_bridges": 40, "oxygens_on_one_Si": 16, "O_O_bonds": 0}, "structure_from_the_learned_potentials": {"cell_angstrom": [10.5, 10.5, 29.0], "elements": "O O O O Si O O Si O O O Si O O Si O O Si O O O O O O O O O O Si O Si O Si O O Si O Si O O O O Si O Si O O Si O O Si Si Si O O Si O O O O O Si Si O Si Si O Si Si Si O O O O O O O O O O Hf Hf Hf Hf Hf O Hf O O Hf Hf O O O O O O O O Hf O O O Hf Hf O Hf O O Hf Hf O Hf O O Hf O O O O O O Hf O O Hf Hf Hf O O Hf Hf Hf O Hf O O O O O O O O O Al Al Al Ge O Al Al O O O O O O O O O Ge O O O Al", "tags": "010000101011000010001100101101100111011101101010101010001111111000110110212121212221211122121222221122121221111222212111122112112111222211111221111111111111111111111", "positions_angstrom": [[1.927, 1.31, 7.844], [6.621, 8.145, 16.346], [3.949, 4.829, 6.073], [0.362, 1.265, 5.723], [1.901, 1.433, 6.211], [4.692, 8.739, 5.588], [5.126, 9.367, 14.499], [2.369, 4.428, 6.202], [5.753, 3.807, 15.975], [0.579, 6.617, 7.646], [1.282, 6.536, 11.332], [5.293, 2.989, 12.123], [9.398, 4.539, 7.424], [5.057, 4.369, 8.273], [8.849, 8.543, 6.268], [2.846, 0.21, 5.696], [1.604, 8.946, 11.931], [0.757, 1.27, 8.96], [10.086, 7.746, 5.547], [2.122, 8.178, 6.067], [9.716, 10.052, 12.035], [9.021, 5.838, 11.765], [7.41, 8.107, 5.635], [7.438, 3.297, 8.649], [5.459, 2.827, 10.503], [5.612, 6.641, 6.882], [4.983, 8.039, 9.88], [3.801, 7.53, 12.106], [5.364, 5.053, 6.842], [0.644, 4.202, 12.046], [4.706, 2.428, 15.935], [6.166, 9.104, 7.707], [8.04, 3.655, 7.172], [3.495, 2.328, 14.924], [10.412, 5.112, 9.698], [8.682, 8.29, 9.415], [9.86, 1.13, 8.156], [0.341, 9.485, 11.057], [5.805, 1.253, 15.766], [0.705, 2.452, 10.072], [2.357, 2.89, 5.649], [7.731, 9.502, 9.907], [7.575, 6.135, 11.053], [6.804, 4.389, 6.361], [0.542, 2.612, 11.73], [1.598, 4.3, 7.658], [5.83, 9.482, 11.903], [5.981, 8.136, 6.399], [7.254, 1.061, 11.404], [1.528, 5.65, 5.448], [6.591, 10.371, 10.628], [9.491, 1.085, 6.568], [6.131, 3.851, 9.443], [8.904, 10.156, 6.117], [3.611, 9.394, 7.894], [0.962, 7.053, 6.129], [4.903, 1.469, 12.806], [10.087, 8.313, 10.183], [7.887, 6.939, 9.706], [0.948, 10.449, 9.891], [6.695, 4.924, 10.494], [5.116, 8.212, 15.61], [5.219, 7.93, 11.501], [8.875, 8.168, 7.842], [4.966, 9.235, 8.785], [0.256, 5.11, 8.162], [6.475, 6.992, 11.925], [0.074, 5.473, 11.261], [3.306, 9.262, 6.295], [2.159, 7.469, 12.325], [5.353, 0.09, 9.606], [8.444, 2.309, 6.348], [2.581, 6.58, 23.49], [2.509, 0.139, 19.885], [2.577, 1.331, 23.493], [7.581, 0.447, 17.716], [6.079, 9.02, 23.549], [9.574, 2.839, 19.649], [4.326, 1.37, 21.539], [2.547, 4.907, 15.979], [9.58, 5.209, 22.019], [4.33, 2.624, 23.123], [0.83, 7.872, 23.12], [9.67, 4.226, 18.076], [7.828, 7.873, 23.12], [8.301, 3.2, 14.992], [1.047, 6.759, 19.537], [1.816, 7.616, 16.348], [7.828, 1.373, 21.538], [0.83, 2.622, 23.121], [0.842, 1.595, 19.328], [2.58, 9.021, 23.552], [4.345, 0.153, 18.161], [0.831, 4.094, 21.732], [0.825, 1.372, 21.537], [2.58, 3.772, 23.55], [9.578, 6.577, 23.491], [7.827, 6.623, 21.536], [9.537, 5.723, 16.494], [2.674, 9.49, 18.1], [6.078, 6.58, 23.491], [9.58, 3.768, 23.544], [4.338, 8.647, 17.025], [2.582, 10.459, 22.024], [9.515, 9.799, 17.689], [6.079, 1.331, 23.493], [6.079, 5.209, 22.02], [5.992, 2.856, 19.146], [9.496, 5.723, 19.708], [7.621, 6.815, 19.448], [4.318, 1.691, 19.41], [7.829, 9.346, 21.733], [6.079, 10.46, 22.023], [9.58, 9.017, 23.544], [6.08, 3.771, 23.547], [7.794, 1.731, 19.36], [4.327, 6.621, 21.534], [9.294, 8.134, 16.233], [5.759, 7.939, 19.38], [4.518, 5.081, 18.038], [8.04, 8.566, 18.625], [4.329, 4.094, 21.733], [4.329, 7.871, 23.121], [9.546, 0.284, 19.636], [0.955, 5.563, 17.984], [7.83, 2.624, 23.121], [6.103, 9.463, 18.121], [7.89, 1.44, 15.736], [4.329, 9.344, 21.734], [2.773, 7.88, 19.294], [2.589, 4.154, 17.731], [4.37, 6.471, 19.447], [9.581, 10.459, 22.021], [0.833, 9.345, 21.734], [2.58, 5.209, 22.02], [7.829, 4.096, 21.732], [6.186, 0.283, 19.886], [7.937, 3.167, 17.687], [3.982, 2.586, 17.394], [0.223, 8.115, 18.331], [7.569, 0.519, 13.908], [9.58, 1.327, 23.493], [0.828, 6.62, 21.536], [2.601, 5.405, 19.902], [6.205, 4.238, 17.852], [7.931, 6.796, 16.196], [2.757, 6.468, 15.222], [6.996, 4.27, 14.588], [1.02, 0.123, 17.831], [8.656, 0.835, 12.456], [5.848, 0.091, 13.511], [1.919, 6.918, 13.793], [2.585, 2.713, 19.504], [0.738, 3.023, 17.734], [6.474, 3.692, 13.017], [6.129, 5.464, 19.981], [7.306, 5.78, 17.716], [9.528, 0.489, 16.125], [3.897, 3.702, 12.442], [1.724, 1.832, 12.507], [0.191, 7.084, 16.713], [9.599, 2.231, 12.285], [4.446, 6.858, 15.146], [7.311, 5.929, 14.801], [3.175, 2.325, 13.236]]}, "structure_after_r2SCAN": {"cell_angstrom": [10.5, 10.5, 29.0], "elements": "O O O O Si O O Si O O O Si O O Si O O Si O O O O O O O O O O Si O Si O Si O O Si O Si O O O O Si O Si O O Si O O Si Si Si O O Si O O O O O Si Si O Si Si O Si Si Si O O O O O O O O O O Hf Hf Hf Hf Hf O Hf O O Hf Hf O O O O O O O O Hf O O O Hf Hf O Hf O O Hf Hf O Hf O O Hf O O O O O O Hf O O Hf Hf Hf O O Hf Hf Hf O Hf O O O O O O O O O Al Al Al Ge O Al Al O O O O O O O O O Ge O O O Al", "tags": "010000101011000010001100101101100111011101101010101010001111111000110110212121212221211122121222221122121221111222212111122112112111222211111221111111111111111111111", "positions_angstrom": [[1.927, 1.31, 7.844], [6.4, 8.433, 16.334], [3.949, 4.829, 6.073], [0.362, 1.265, 5.723], [1.901, 1.433, 6.211], [4.692, 8.739, 5.588], [5.022, 9.564, 14.356], [2.369, 4.428, 6.202], [5.584, 3.95, 16.031], [0.579, 6.617, 7.646], [1.288, 6.58, 11.248], [5.196, 3.102, 12.129], [9.398, 4.539, 7.424], [5.057, 4.369, 8.273], [8.849, 8.543, 6.268], [2.846, 0.21, 5.696], [1.538, 8.99, 11.976], [0.757, 1.27, 8.96], [10.086, 7.746, 5.547], [2.122, 8.178, 6.067], [9.674, 10.145, 12.037], [9.022, 5.926, 11.759], [7.41, 8.107, 5.635], [7.438, 3.297, 8.649], [5.434, 2.927, 10.53], [5.612, 6.641, 6.882], [4.976, 8.031, 9.867], [3.761, 7.605, 12.094], [5.364, 5.053, 6.842], [0.626, 4.26, 12.031], [4.58, 2.545, 16.021], [6.166, 9.104, 7.707], [8.04, 3.655, 7.172], [3.448, 2.392, 14.933], [10.368, 5.13, 9.691], [8.676, 8.381, 9.397], [9.86, 1.13, 8.156], [0.306, 9.545, 11.075], [5.684, 1.359, 16.036], [0.674, 2.465, 10.068], [2.357, 2.89, 5.649], [7.799, 9.684, 9.806], [7.566, 6.202, 11.064], [6.804, 4.389, 6.361], [0.494, 2.672, 11.712], [1.598, 4.3, 7.658], [5.86, 9.474, 11.82], [5.981, 8.136, 6.399], [7.15, 1.087, 11.444], [1.528, 5.65, 5.448], [6.598, 10.414, 10.555], [9.491, 1.085, 6.568], [6.146, 3.889, 9.435], [8.904, 10.156, 6.117], [3.611, 9.394, 7.894], [0.962, 7.053, 6.129], [4.813, 1.561, 12.767], [10.052, 8.373, 10.211], [7.792, 7.114, 9.777], [0.958, 10.468, 9.91], [6.763, 4.967, 10.455], [4.914, 8.511, 15.553], [5.194, 7.929, 11.482], [8.875, 8.168, 7.842], [4.966, 9.235, 8.785], [0.256, 5.11, 8.162], [6.407, 6.966, 11.962], [0.064, 5.527, 11.235], [3.306, 9.262, 6.295], [2.118, 7.508, 12.282], [5.33, 0.113, 9.582], [8.444, 2.309, 6.348], [2.417, 6.877, 23.523], [2.311, 0.403, 19.934], [2.413, 1.628, 23.526], [7.506, 0.732, 17.765], [5.915, 9.317, 23.582], [9.452, 3.081, 19.708], [4.162, 1.668, 21.572], [2.433, 5.04, 15.978], [9.416, 5.506, 22.052], [4.165, 2.921, 23.156], [0.666, 8.169, 23.154], [9.558, 4.446, 18.144], [7.664, 8.17, 23.153], [8.118, 3.334, 15.102], [0.87, 6.973, 19.534], [1.573, 7.731, 16.258], [7.664, 1.67, 21.571], [0.666, 2.92, 23.154], [0.688, 1.827, 19.372], [2.416, 9.318, 23.585], [4.193, 0.359, 18.344], [0.667, 4.391, 21.766], [0.661, 1.669, 21.57], [2.416, 4.069, 23.583], [9.414, 6.874, 23.524], [7.662, 6.92, 21.569], [9.324, 5.964, 16.599], [2.528, 9.763, 18.117], [5.914, 6.877, 23.524], [9.416, 4.066, 23.577], [4.107, 9.112, 16.869], [2.418, 10.756, 22.057], [9.366, 10.038, 17.733], [5.915, 1.628, 23.526], [5.915, 5.506, 22.053], [5.794, 3.124, 19.213], [9.323, 5.99, 19.739], [7.438, 7.096, 19.452], [4.146, 1.968, 19.476], [7.665, 9.643, 21.766], [5.915, 10.757, 22.056], [9.416, 9.314, 23.577], [5.916, 4.068, 23.58], [7.624, 2.014, 19.407], [4.163, 6.918, 21.567], [9.041, 8.374, 16.209], [5.542, 8.208, 19.27], [4.33, 5.283, 18.097], [7.861, 8.837, 18.639], [4.165, 4.391, 21.766], [4.165, 8.168, 23.154], [9.402, 0.529, 19.7], [0.826, 5.7, 18.064], [7.666, 2.921, 23.154], [5.937, 9.774, 18.068], [7.725, 1.513, 15.678], [4.165, 9.641, 21.767], [2.593, 8.105, 19.213], [2.421, 4.333, 17.733], [4.196, 6.716, 19.471], [9.417, 10.756, 22.054], [0.669, 9.642, 21.767], [2.416, 5.506, 22.054], [7.665, 4.393, 21.765], [6.072, 0.569, 19.924], [7.742, 3.563, 17.863], [3.783, 2.738, 17.438], [0.031, 8.298, 18.284], [7.462, 0.617, 13.88], [9.416, 1.624, 23.526], [0.664, 6.917, 21.569], [2.446, 5.695, 19.979], [6.049, 4.507, 17.916], [7.682, 7.036, 16.214], [2.592, 6.603, 15.218], [6.819, 4.407, 14.65], [0.85, 0.337, 17.873], [8.607, 0.927, 12.436], [5.806, 0.161, 13.278], [1.833, 6.919, 13.723], [2.41, 2.984, 19.572], [0.578, 3.187, 17.746], [6.356, 3.794, 13.073], [5.962, 5.748, 20.015], [7.03, 6.12, 17.725], [9.385, 0.632, 16.108], [3.79, 3.786, 12.453], [1.644, 1.879, 12.528], [-0.062, 7.351, 16.651], [9.526, 2.332, 12.256], [4.253, 7.115, 15.213], [7.122, 6.07, 14.853], [3.1, 2.389, 13.243]]}, "run_times": ["melt and quench of 2 cells with the learned potential PET-MAD, 64 runs (165 atoms): 2,256 to 6,742 s each on 4 vCPUs (AMD EPYC, Intel Xeon).", "r²SCAN relaxation, 128 runs (165 atoms): 96 to 715 s each on 16 vCPUs (AMD EPYC, Intel Xeon).", "HSE06 single point, 4 runs (165 atoms): 383 to 537 s each on 16 vCPUs (AMD EPYC)."]}